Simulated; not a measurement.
{"material": "amorphous Nb₀.₇Hf₀.₃O₂.₃₅ on 4H-SiC", "family": "amorphous insulators on GaN and silicon carbide", "design": {"channel": "4H-SiC", "host": "Nb", "guest": "Hf", "share": 0.3, "nitrogen": 0}, "what": "one cell of amorphous Nb₀.₇Hf₀.₃O₂.₃₅", "formula": "Hf9Nb20O68", "method": "Quenched from the melt with the learned potential PET-MAD, which also gave the vibrations, and relaxed with its cell in r²SCAN (our DFT code). The gap with vibrations is from one snapshot, so its difference from the gap at rest is noisy. A gap is at Γ. It passes over one filled level for every 20 anions, and up to as many empty ones that are spread over fewer than ten atoms. The optical permittivity is from r²SCAN in VASP.", "check_against_measurements": {"summary": "Barriers for holes were compared with 18 photoemission values from three groups, mostly of simple oxides on GaN. A change of insulator within one group's values was 0.63 eV off, against 1.03 eV for predicting no change, but among the metal oxides alone it was hardly better than predicting no change. Barriers for electrons failed the same check (1.6 eV off, no better than no change), and oxynitrides, the interface's own dipole and the other properties are unchecked.", "properties": {"barrier for holes": {"bar": "missed, with an error in a change of 0.63 eV, where 0.5 was allowed and predicting no change gives 1.03", "least_change_taken_as_resolved": "0.65 eV"}}, "failed": {"barrier for electrons": "an error in a change of 1.63 eV, against a bar of 0.50 and 1.60 for predicting no change"}}, "known_limit": "Against 12 measured cases on GaN and SiC, ten of this method's conduction edges were within about 0.8 eV, as often high as low. MgO's was about 3 eV too low, and that of an oxide of Al and Ti 1.5 eV too high. So a change in the barrier for electrons between insulators was no better than predicting none.", "caveats": ["By our own rule, a cell is partly crystallised if its cations' strongest Bragg peak is over half a perfect crystal's. Glassy ones have 0.15 to 0.4 of it, and some lie between.", "The hybrid's gaps of these glasses can miss those of real films by about 2 eV either way. Silica's is 9.9 eV against a measured 8.9 (Afanas'ev and Stesmans, 2000), and MgO's barriers on GaN are 2.3 eV for holes and 0.1 for electrons, against a measured 1.2 and 2.8 (Supardan and colleagues, 2019)."], "quench_ps": 13.8, "partly_crystallised": false, "gap_ev": {"r2scan": 3.566, "hse06": 4.583, "dielectric_dependent_pbe0": 5.575, "dielectric_dependent_pbe0_with_vibrations": 5.658}, "cations": {"Hf": {"anions_around": 6.111, "median_bond_angstrom": 2.093}, "Nb": {"anions_around": 5.2, "median_bond_angstrom": 1.94}}, "largest_force_left_ev_angstrom": 0.053, "structure_from_learned_potential": {"lattice_angstrom": [[11.971, 0.0, 0.0], [0.0, 11.971, 0.0], [0.0, 0.0, 11.971]], "sites_fractional": [["O", 0.7185, 0.751, 0.8252], ["Hf", 0.2234, 0.7066, 0.5597], ["O", 0.3735, 0.4326, 0.8269], ["O", 0.4835, 0.6288, 0.944], ["Nb", 0.408, 0.2297, 0.3237], ["O", 0.815, 0.4016, 0.7554], ["O", 0.3775, 0.3854, 0.0676], ["O", 0.2942, 0.2524, 0.2323], ["O", 0.758, 0.1985, 0.8342], ["O", 0.0522, 0.707, 0.3406], ["O", 0.8354, 0.8241, 0.5673], ["O", 0.2619, 0.652, 0.4095], ["O", 0.6979, 0.6195, 0.5753], ["O", 0.9019, 0.8602, 0.1144], ["Hf", 0.7696, 0.8301, 0.9835], ["Nb", 0.6994, 0.0499, 0.4755], ["O", 0.0728, 0.7792, 0.5509], ["O", 0.5659, 0.9445, 0.4771], ["Nb", 0.6676, 0.3219, 0.7686], ["O", 0.6285, 0.4011, 0.6354], ["O", 0.4797, 0.6664, 0.5215], ["O", 0.5911, 0.8051, 0.6613], ["Nb", 0.2199, 0.3396, 0.088], ["Nb", 0.5819, 0.9981, 0.0176], ["Nb", 0.7493, 0.7389, 0.6653], ["O", 0.2125, 0.4859, 0.1959], ["O", 0.7109, 0.0266, 0.642], ["O", 0.2224, 0.5936, 0.6711], ["O", 0.3642, 0.7576, 0.072], ["O", 0.0473, 0.0171, 0.9952], ["O", 0.2422, 0.6068, 0.9085], ["O", 0.435, 0.5904, 0.2367], ["Nb", 0.2953, 0.7454, 0.9346], ["Hf", 0.7644, 0.5391, 0.0995], ["O", 0.208, 0.3542, 0.6673], ["O", 0.1938, 0.1841, 0.0476], ["Nb", 0.2853, 0.3686, 0.5368], ["O", 0.6061, 0.3866, 0.8927], ["O", 0.9198, 0.1985, 0.0016], ["Nb", 0.8963, 0.5212, 0.8073], ["O", 0.2029, 0.4427, 0.4317], ["O", 0.0975, 0.768, 0.1073], ["O", 0.3869, 0.7964, 0.8198], ["O", 0.4318, 0.0759, 0.3241], ["O", 0.5385, 0.2936, 0.2561], ["Nb", 0.95, 0.7638, 0.458], ["O", 0.7039, 0.6944, 0.0704], ["O", 0.4053, 0.4581, 0.5856], ["O", 0.1798, 0.3936, 0.9532], ["O", 0.7605, 0.3698, 0.0754], ["Nb", 0.4709, 0.8189, 0.5279], ["Nb", 0.7704, 0.2205, 0.0499], ["Nb", 0.2966, 0.5313, 0.3128], ["O", 0.0421, 0.4886, 0.7997], ["O", 0.4173, 0.8427, 0.381], ["O", 0.6676, 0.9919, 0.3081], ["O", 0.4845, 0.9974, 0.1333], ["Hf", 0.8347, 0.9995, 0.2426], ["Nb", 0.9797, 0.7421, 0.2068], ["O", 0.9221, 0.8167, 0.9042], ["Hf", 0.4674, 0.4586, 0.9526], ["O", 0.6924, 0.726, 0.3669], ["Nb", 0.7329, 0.5948, 0.4062], ["Hf", 0.5492, 0.4576, 0.2677], ["O", 0.5463, 0.5967, 0.7356], ["Nb", 0.0429, 0.1628, 0.097], ["Hf", 0.5431, 0.7427, 0.8258], ["O", 0.8724, 0.6451, 0.7116], ["Hf", 0.5219, 0.6927, 0.1064], ["Nb", 0.5436, 0.5276, 0.5969], ["Nb", 0.0403, 0.8688, 0.9875], ["O", 0.5765, 0.8301, 0.9761], ["O", 0.719, 0.9542, 0.0961], ["O", 0.5521, 0.8113, 0.2147], ["O", 0.7403, 0.9705, 0.8843], ["Nb", 0.5173, 0.9389, 0.2966], ["O", 0.9008, 0.6174, 0.1738], ["O", 0.5336, 0.0201, 0.8611], ["Nb", 0.6673, 0.0716, 0.7851], ["O", 0.7251, 0.5075, 0.2689], ["O", 0.8488, 0.5496, 0.9511], ["O", 0.9908, 0.0662, 0.2086], ["O", 0.6301, 0.1524, 0.014], ["Hf", 0.2155, 0.4742, 0.7973], ["O", 0.5958, 0.5034, 0.4307], ["O", 0.5771, 0.2015, 0.7303], ["O", 0.5847, 0.5188, 0.1055], ["O", 0.7885, 0.1565, 0.1855], ["O", 0.4013, 0.4171, 0.3566], ["O", 0.8871, 0.621, 0.4558], ["O", 0.1711, 0.8391, 0.9045], ["O", 0.3315, 0.8295, 0.5951], ["O", 0.6451, 0.182, 0.4636], ["O", 0.343, 0.2363, 0.4764], ["O", 0.8408, 0.048, 0.4057], ["O", 0.9038, 0.8475, 0.3261], ["O", 0.0666, 0.3061, 0.1551]]}, "structure_after_r2scan": {"lattice_angstrom": [[11.964, -0.325, 0.252], [-0.325, 12.062, 0.092], [0.252, 0.092, 11.689]], "sites_fractional": [["O", 0.7167, 0.7599, 0.8222], ["Hf", 0.2448, 0.7072, 0.5605], ["O", 0.3646, 0.4546, 0.8369], ["O", 0.4905, 0.6235, 0.9583], ["Nb", 0.3883, 0.2187, 0.3364], ["O", 0.8189, 0.3986, 0.7376], ["O", 0.372, 0.3783, 0.0718], ["O", 0.2832, 0.2354, 0.2366], ["O", 0.7593, 0.2073, 0.8453], ["O", 0.0549, 0.6883, 0.326], ["O", 0.8471, 0.826, 0.5536], ["O", 0.2586, 0.6489, 0.4032], ["O", 0.6777, 0.6477, 0.5587], ["O", 0.9053, 0.8505, 0.1039], ["Hf", 0.7694, 0.8229, 0.9836], ["Nb", 0.7207, 0.0506, 0.4749], ["O", 0.0868, 0.7621, 0.5407], ["O", 0.5673, 0.9601, 0.4894], ["Nb", 0.6673, 0.3265, 0.7473], ["O", 0.6197, 0.4208, 0.6316], ["O", 0.4377, 0.6794, 0.5568], ["O", 0.5864, 0.8145, 0.6694], ["Nb", 0.2126, 0.3321, 0.0943], ["Nb", 0.5947, 0.9982, 0.0291], ["Nb", 0.747, 0.752, 0.658], ["O", 0.2032, 0.476, 0.2004], ["O", 0.7349, 0.0162, 0.6435], ["O", 0.2248, 0.594, 0.673], ["O", 0.3621, 0.7575, 0.0817], ["O", 0.0182, 0.0265, 0.9673], ["O", 0.2211, 0.6222, 0.9171], ["O", 0.4309, 0.581, 0.238], ["Nb", 0.2752, 0.7582, 0.9526], ["Hf", 0.7563, 0.5335, 0.0972], ["O", 0.195, 0.3558, 0.687], ["O", 0.1846, 0.183, 0.0375], ["Nb", 0.2713, 0.3652, 0.5493], ["O", 0.5931, 0.3724, 0.8768], ["O", 0.9487, 0.231, 0.9688], ["Nb", 0.8871, 0.5277, 0.7936], ["O", 0.1887, 0.4393, 0.4465], ["O", 0.1055, 0.7733, 0.0847], ["O", 0.3844, 0.792, 0.8369], ["O", 0.4245, 0.0698, 0.3406], ["O", 0.5265, 0.2856, 0.2762], ["Nb", 0.9641, 0.7507, 0.4519], ["O", 0.6967, 0.6888, 0.0767], ["O", 0.3983, 0.4524, 0.593], ["O", 0.1683, 0.3978, 0.9652], ["O", 0.777, 0.3679, 0.0652], ["Nb", 0.4661, 0.8401, 0.5552], ["Nb", 0.7985, 0.2276, 0.0174], ["Nb", 0.2841, 0.5214, 0.3193], ["O", 0.0332, 0.5112, 0.8062], ["O", 0.4208, 0.8428, 0.4024], ["O", 0.674, 0.9988, 0.3097], ["O", 0.4886, 0.998, 0.1447], ["Hf", 0.8498, 0.9875, 0.231], ["Nb", 0.9883, 0.7357, 0.1936], ["O", 0.9233, 0.8115, 0.8892], ["Hf", 0.4707, 0.4556, 0.9554], ["O", 0.7203, 0.7191, 0.3287], ["Nb", 0.7319, 0.5947, 0.3975], ["Hf", 0.5381, 0.4491, 0.2732], ["O", 0.5496, 0.6003, 0.7427], ["Nb", 0.0321, 0.1566, 0.0898], ["Hf", 0.5387, 0.7421, 0.8377], ["O", 0.855, 0.6469, 0.6948], ["Hf", 0.5139, 0.6946, 0.1199], ["Nb", 0.5278, 0.5443, 0.5983], ["Nb", 0.0347, 0.8807, 0.969], ["O", 0.5802, 0.8308, 0.9821], ["O", 0.7243, 0.9412, 0.1031], ["O", 0.5465, 0.8146, 0.2275], ["O", 0.7552, 0.9753, 0.8892], ["Nb", 0.5198, 0.9449, 0.3083], ["O", 0.8998, 0.6143, 0.1588], ["O", 0.5513, 0.0256, 0.8669], ["Nb", 0.6876, 0.0703, 0.787], ["O", 0.7172, 0.4909, 0.2727], ["O", 0.8198, 0.5556, 0.9326], ["O", 0.0137, 0.0369, 0.196], ["O", 0.6523, 0.1445, 0.0367], ["Hf", 0.2069, 0.4833, 0.81], ["O", 0.5744, 0.5263, 0.4283], ["O", 0.6062, 0.192, 0.7048], ["O", 0.5831, 0.4973, 0.1057], ["O", 0.8453, 0.1395, 0.1434], ["O", 0.3834, 0.4076, 0.3638], ["O", 0.8818, 0.6129, 0.4571], ["O", 0.1775, 0.868, 0.897], ["O", 0.3237, 0.8543, 0.6133], ["O", 0.6944, 0.1884, 0.4721], ["O", 0.3163, 0.2293, 0.4909], ["O", 0.8583, 0.0384, 0.3938], ["O", 0.9263, 0.8387, 0.3172], ["O", 0.0619, 0.288, 0.1692]]}, "run_times": ["r²SCAN and HSE06 on the channel's crystal in our DFT code (8 atoms): 8 s on 16 vCPUs (Intel Xeon).", "melt, quench and vibrations of the glass with PET-MAD, 6 runs (97 atoms): 1,146 to 1,656 s each on 4 vCPUs (Intel Xeon).", "r²SCAN relaxation of the glass in our DFT code, 6 runs (97 atoms): 334 to 784 s each on 16 vCPUs (AMD EPYC).", "levels of the glass in our DFT code, once with HSE06 and twice with dielectric-dependent PBE0, 6 runs (97 atoms): 303 to 665 s each on 16 vCPUs (AMD EPYC, Intel Xeon).", "melt and quench of the insulator on the channel with PET-MAD, 10 runs (274 atoms): 1,263 to 2,039 s each on 16 vCPUs (AMD EPYC).", "r²SCAN relaxation of the stack in our DFT code, 10 runs (370 atoms): 253 to 561 s each on 16 vCPUs (AMD EPYC, Intel Xeon)."]}